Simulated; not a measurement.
{"formula": "CsNpTaO6", "space_group": "Imma", "property": "Bader charges", "method": {"name": "r²SCAN+U (U = 1 eV on Np), with Bader's analysis of the density", "program": "our DFT code", "known_error": "In our tests on over 100 crystals, our DFT code's and VASP's mean charges of an element differed by 0.01 e in the median, and by about 0.3 e at most, in perchlorates, where our DFT code's match a calculation with all the electrons."}, "notes": ["Sites are numbered by element in the order of the structure's list, and are given only where an element's atoms differ by 0.05 e or more.", "A Bader charge is not an oxidation state: in a salt it's usually smaller, and in an alloy it also counts how the atoms share the space.", "Our own script averages the atoms' charges, and gives any maximum of the density on a bond between two like atoms of a non-metal or metalloid to those atoms.", "The values leave out spin–orbit coupling.", "The remaining notes are on the crystal's structure and ground state.", "The ground state's moments on neptunium are the spins alone, without the orbital moments that spin–orbit coupling brings. The real moments on neptunium, and their order, may be quite different, or they may vanish.", "With spin–orbit coupling a gap in r²SCAN+U is usually too narrow, so it needn't be nearer the real one than the gap without.", "r²SCAN+U can choose the wrong magnetic order, or give one to a crystal that really has none."], "caution": "The crystal's structure or ground state is in some doubt; see the notes after the results.", "structure": {"cell": {"a": 7.435, "b": 7.787, "c": 10.706}, "sites": [["Cs", "4e", 0, 0.25, 0.6157], ["Np", "4a", 0, 0, 0], ["Ta", "4c", 0.25, 0.25, 0.25], ["O", "4e", 0, 0.25, 0.3059], ["O", "4e", 0, 0.25, 0.9265], ["O", "16j", 0.1942, 0.0674, 0.1253]], "relaxed_in": "r²SCAN+U (U = 1 eV on Np)", "starting_structure": "a calculated one from the Alexandria database"}, "values": {"mean_charges_e": {"Cs": 0.92, "Np": 2.9, "Ta": 3.06, "O": -1.15}, "charges_of_unlike_sites_e": {"O1": -1.25, "O2": -1.08, "O3": -1.14}, "mean_basin_volumes_Å3": {"Cs": 38.9, "Np": 14.0, "Ta": 9.0, "O": 15.5}}, "ground_state": {"method": "r²SCAN+U", "program": "our DFT code", "energy_above_hull_meV_per_atom": 0, "magnetic_order": "antiferromagnetic"}, "notes_on_the_results": {"notes": ["The remaining notes are on the crystal's structure and ground state.", "The ground state's band edges weren't searched for again with spin–orbit coupling, so its gap with that may be too wide."]}, "run_times": {"this_property": ["Our DFT code, r²SCAN+U single point with Bader charges (36 atoms, 64 k-points, spin-polarised): 30 s on 16 vCPUs (AMD EPYC)."]}}